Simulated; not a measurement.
{"material": "amorphous Si₀.₈Sm₀.₂O₁.₉ on 4H-SiC", "family": "amorphous insulators on GaN and silicon carbide", "design": {"channel": "4H-SiC", "host": "Si", "guest": "Sm", "share": 0.2, "nitrogen": 0}, "what": "one periodic stack of amorphous Si₀.₈Sm₀.₂O₁.₉ and 4H-SiC(0001), with two interfaces", "formula": "Sm8C120H24O88Si152", "method": "Quenched from the melt with the learned potential PET-MAD, and partly relaxed in r²SCAN (our DFT code) with the channel's inner planes held. The barriers use this stack's line-up, HSE06 edges for the channel, and dielectric-dependent PBE0 edges for the vibrating glass. The channel is two mirrored halves, whose backs are capped with hydrogen and face each other across a gap.", "check_against_measurements": {"summary": "Barriers for holes were compared with 18 photoemission values from three groups, mostly of simple oxides on GaN. A change of insulator within one group's values was 0.63 eV off, against 1.03 eV for predicting no change, but among the metal oxides alone it was hardly better than predicting no change. Barriers for electrons failed the same check (1.6 eV off, no better than no change), and oxynitrides, the interface's own dipole and the other properties are unchecked.", "properties": {"barrier for holes": {"bar": "missed, with an error in a change of 0.63 eV, where 0.5 was allowed and predicting no change gives 1.03", "least_change_taken_as_resolved": "0.65 eV"}}, "failed": {"barrier for electrons": "an error in a change of 1.63 eV, against a bar of 0.50 and 1.60 for predicting no change"}}, "known_limit": "Against 12 measured cases on GaN and SiC, ten of this method's conduction edges were within about 0.8 eV, as often high as low. MgO's was about 3 eV too low, and that of an oxide of Al and Ti 1.5 eV too high. So a change in the barrier for electrons between insulators was no better than predicting none. Where our DFT code holds a lanthanide's 4f shell in the core, it uses pslibrary's PAW files with an added f projector. That projector was set by agreement with VASP, so a repeat in VASP isn't wholly independent.", "caveats": ["The learned potential treated Sm as Y. DFT has Sm with its 4f shell in the core, so the edges leave out any 4f levels.", "By our own rule, a cell is partly crystallised if its cations' strongest Bragg peak is over half a perfect crystal's. Glassy ones have 0.15 to 0.4 of it, and some lie between.", "The hybrid's gaps of these glasses can miss those of real films by about 2 eV either way. Silica's is 9.9 eV against a measured 8.9 (Afanas'ev and Stesmans, 2000), and MgO's barriers on GaN are 2.3 eV for holes and 0.1 for electrons, against a measured 1.2 and 2.8 (Supardan and colleagues, 2019)."], "against_photoemission": "This very pair wasn't compared. In the check's SiO₂ on 4H-SiC, the insulator's conduction edge over the channel's valence edge is 0.13 eV above one group's measured value, and the barrier for holes is 0.88 eV above one group's measured value. This design may miss by another amount.", "quench_ps": 13.8, "partly_crystallised": false, "strongest_bragg_peak_of_the_cations": 0.185, "barriers_ev": {"electrons": 2.292, "holes": 2.766}, "r2scan_gap_at_one_k_point_ev": 2.313, "largest_force_left_ev_angstrom": 0.083, "structure_from_learned_potential": {"lattice_angstrom": [[9.228, 5.328, 0.0], [-9.228, 5.328, 0.0], [0.0, 0.0, 48.737]], "sites_fractional": [["Si", 0.9973, 0.5011, 0.5622], ["Si", 0.1665, 0.8406, 0.5634], ["Si", 0.9983, 0.0036, 0.561], ["Si", 0.1701, 0.3388, 0.5636], ["Si", 0.3338, 0.6724, 0.5642], ["Si", 0.3309, 0.1706, 0.562], ["Si", 0.5001, 0.5034, 0.5639], ["Si", 0.6682, 0.837, 0.5633], ["Si", 0.5054, 0.0119, 0.5642], ["Si", 0.6681, 0.3384, 0.5602], ["Si", 0.8346, 0.6707, 0.5605], ["Si", 0.8345, 0.167, 0.5618], ["C", 0.1648, 0.6709, 0.5514], ["C", 0.3354, 0.0046, 0.5505], ["C", 0.1664, 0.1715, 0.5491], ["C", 0.3345, 0.5053, 0.5503], ["C", 0.5008, 0.8409, 0.5509], ["C", 0.4984, 0.3352, 0.5497], ["C", 0.6662, 0.6688, 0.5498], ["C", 0.8329, 0.001, 0.5487], ["C", 0.6685, 0.171, 0.5493], ["C", 0.835, 0.5035, 0.5479], ["C", 0.0013, 0.8376, 0.5489], ["C", 0.0026, 0.3376, 0.5501], ["Si", 0.1663, 0.6675, 0.5114], ["Si", 0.334, 0.0005, 0.5111], ["Si", 0.1667, 0.168, 0.5105], ["Si", 0.3336, 0.5011, 0.5113], ["Si", 0.5001, 0.835, 0.5116], ["Si", 0.4991, 0.3336, 0.5107], ["Si", 0.666, 0.6669, 0.5109], ["Si", 0.833, 0.9997, 0.5104], ["Si", 0.6664, 0.1665, 0.5106], ["Si", 0.8339, 0.5005, 0.5098], ["Si", 0.0003, 0.834, 0.5104], ["Si", 0.0009, 0.3343, 0.5109], ["C", 0.1667, 0.5, 0.4978], ["C", 0.3333, 0.8333, 0.4978], ["C", 0.1667, 1.0, 0.4978], ["C", 0.3333, 0.3333, 0.4978], ["C", 0.5, 0.6667, 0.4978], ["C", 0.5, 0.1667, 0.4978], ["C", 0.6667, 0.5, 0.4978], ["C", 0.8333, 0.8333, 0.4978], ["C", 0.6667, 1.0, 0.4978], ["C", 0.8333, 0.3333, 0.4978], ["C", 0.0, 0.6667, 0.4978], ["C", 0.0, 0.1667, 0.4978], ["Si", 0.1667, 0.5, 0.459], ["Si", 0.3333, 0.8333, 0.459], ["Si", 0.1667, 1.0, 0.459], ["Si", 0.3333, 0.3333, 0.459], ["Si", 0.5, 0.6667, 0.459], ["Si", 0.5, 0.1667, 0.459], ["Si", 0.6667, 0.5, 0.459], ["Si", 0.8333, 0.8333, 0.459], ["Si", 0.6667, 1.0, 0.459], ["Si", 0.8333, 0.3333, 0.459], ["Si", 0.0, 0.6667, 0.459], ["Si", 0.0, 0.1667, 0.459], ["C", 0.1667, 0.6667, 0.446], ["C", 0.3333, 0.0, 0.446], ["C", 0.1667, 0.1667, 0.446], ["C", 0.3333, 0.5, 0.446], ["C", 0.5, 0.8333, 0.446], ["C", 0.5, 0.3333, 0.446], ["C", 0.6667, 0.6667, 0.446], ["C", 0.8333, 0.0, 0.446], ["C", 0.6667, 0.1667, 0.446], ["C", 0.8333, 0.5, 0.446], ["C", 0.0, 0.8333, 0.446], ["C", 0.0, 0.3333, 0.446], ["Si", 0.1667, 0.6667, 0.4073], ["Si", 0.3333, 0.0, 0.4073], ["Si", 0.1667, 0.1667, 0.4073], ["Si", 0.3333, 0.5, 0.4073], ["Si", 0.5, 0.8333, 0.4073], ["Si", 0.5, 0.3333, 0.4073], ["Si", 0.6667, 0.6667, 0.4073], ["Si", 0.8333, 0.0, 0.4073], ["Si", 0.6667, 0.1667, 0.4073], ["Si", 0.8333, 0.5, 0.4073], ["Si", 0.0, 0.8333, 0.4073], ["Si", 0.0, 0.3333, 0.4073], ["C", 1.0, 0.5, 0.3945], ["C", 0.1667, 0.8333, 0.3945], ["C", 0.0, 0.0, 0.3945], ["C", 0.1667, 0.3333, 0.3945], ["C", 0.3333, 0.6667, 0.3945], ["C", 0.3333, 0.1667, 0.3945], ["C", 0.5, 0.5, 0.3945], ["C", 0.6667, 0.8333, 0.3945], ["C", 0.5, 1.0, 0.3945], ["C", 0.6667, 0.3333, 0.3945], ["C", 0.8333, 0.6667, 0.3945], ["C", 0.8333, 0.1667, 0.3945], ["Si", 1.0, 0.5, 0.3556], ["Si", 0.1667, 0.8333, 0.3556], ["Si", 0.0, 0.0, 0.3556], ["Si", 0.1667, 0.3333, 0.3556], ["Si", 0.3333, 0.6667, 0.3556], ["Si", 0.3333, 0.1667, 0.3556], ["Si", 0.5, 0.5, 0.3556], ["Si", 0.6667, 0.8333, 0.3556], ["Si", 0.5, 1.0, 0.3556], ["Si", 0.6667, 0.3333, 0.3556], ["Si", 0.8333, 0.6667, 0.3556], ["Si", 0.8333, 0.1667, 0.3556], ["C", 0.1667, 0.6667, 0.3427], ["C", 0.3333, 0.0, 0.3427], ["C", 0.1667, 0.1667, 0.3427], ["C", 0.3333, 0.5, 0.3427], ["C", 0.5, 0.8333, 0.3427], ["C", 0.5, 0.3333, 0.3427], ["C", 0.6667, 0.6667, 0.3427], ["C", 0.8333, 0.0, 0.3427], ["C", 0.6667, 0.1667, 0.3427], ["C", 0.8333, 0.5, 0.3427], ["C", 0.0, 0.8333, 0.3427], ["C", 0.0, 0.3333, 0.3427], ["H", 0.1667, 0.6667, 0.3207], ["H", 0.3333, 0.0, 0.3207], ["H", 0.1667, 0.1667, 0.3207], ["H", 0.3333, 0.5, 0.3207], ["H", 0.5, 0.8333, 0.3207], ["H", 0.5, 0.3333, 0.3207], ["H", 0.6667, 0.6667, 0.3207], ["H", 0.8333, 0.0, 0.3207], ["H", 0.6667, 0.1667, 0.3207], ["H", 0.8333, 0.5, 0.3207], ["H", 0.0, 0.8333, 0.3207], ["H", 0.0, 0.3333, 0.3207], ["Si", 0.9946, 0.5024, 0.9988], ["Si", 0.1617, 0.8433, 0.9968], ["Si", 0.9995, 0.004, 0.0021], ["Si", 0.1675, 0.3372, 0.0017], ["Si", 0.336, 0.672, 0.9994], ["Si", 0.334, 0.1744, 0.0004], ["Si", 0.4981, 0.5012, 0.0006], ["Si", 0.6664, 0.8345, 0.0005], ["Si", 0.5015, 0.0018, 0.001], ["Si", 0.6678, 0.3369, 0.0007], ["Si", 0.8301, 0.6619, 0.0015], ["Si", 0.8345, 0.1698, 0.999], ["C", 0.166, 0.673, 0.0096], ["C", 0.3321, 0.0036, 0.0112], ["C", 0.1665, 0.1694, 0.0143], ["C", 0.3338, 0.5057, 0.0135], ["C", 0.5012, 0.8349, 0.0137], ["C", 0.5011, 0.3367, 0.0136], ["C", 0.6653, 0.6683, 0.0125], ["C", 0.831, 0.0018, 0.0128], ["C", 0.6675, 0.169, 0.0126], ["C", 0.833, 0.5, 0.0148], ["C", 0.9971, 0.8339, 0.0129], ["C", 0.9995, 0.3372, 0.0121], ["Si", 0.1663, 0.6682, 0.0505], ["Si", 0.3325, 0.0003, 0.0511], ["Si", 0.1669, 0.1672, 0.0523], ["Si", 0.3336, 0.5014, 0.0519], ["Si", 0.5004, 0.8332, 0.0521], ["Si", 0.5002, 0.3339, 0.052], ["Si", 0.6661, 0.6669, 0.0518], ["Si", 0.8324, 0.0003, 0.0518], ["Si", 0.6672, 0.1673, 0.0515], ["Si", 0.8335, 0.4997, 0.0524], ["Si", 0.0001, 0.8331, 0.0517], ["Si", 0.9995, 0.3342, 0.0514], ["C", 0.1667, 0.5, 0.0645], ["C", 0.3333, 0.8333, 0.0645], ["C", 0.1667, 1.0, 0.0645], ["C", 0.3333, 0.3333, 0.0645], ["C", 0.5, 0.6667, 0.0645], ["C", 0.5, 0.1667, 0.0645], ["C", 0.6667, 0.5, 0.0645], ["C", 0.8333, 0.8333, 0.0645], ["C", 0.6667, 1.0, 0.0645], ["C", 0.8333, 0.3333, 0.0645], ["C", 0.0, 0.6667, 0.0645], ["C", 0.0, 0.1667, 0.0645], ["Si", 0.1667, 0.5, 0.1033], ["Si", 0.3333, 0.8333, 0.1033], ["Si", 0.1667, 1.0, 0.1033], ["Si", 0.3333, 0.3333, 0.1033], ["Si", 0.5, 0.6667, 0.1033], ["Si", 0.5, 0.1667, 0.1033], ["Si", 0.6667, 0.5, 0.1033], ["Si", 0.8333, 0.8333, 0.1033], ["Si", 0.6667, 1.0, 0.1033], ["Si", 0.8333, 0.3333, 0.1033], ["Si", 0.0, 0.6667, 0.1033], ["Si", 0.0, 0.1667, 0.1033], ["C", 0.1667, 0.6667, 0.1163], ["C", 0.3333, 0.0, 0.1163], ["C", 0.1667, 0.1667, 0.1163], ["C", 0.3333, 0.5, 0.1163], ["C", 0.5, 0.8333, 0.1163], ["C", 0.5, 0.3333, 0.1163], ["C", 0.6667, 0.6667, 0.1163], ["C", 0.8333, 0.0, 0.1163], ["C", 0.6667, 0.1667, 0.1163], ["C", 0.8333, 0.5, 0.1163], ["C", 0.0, 0.8333, 0.1163], ["C", 0.0, 0.3333, 0.1163], ["Si", 0.1667, 0.6667, 0.155], ["Si", 0.3333, 0.0, 0.155], ["Si", 0.1667, 0.1667, 0.155], ["Si", 0.3333, 0.5, 0.155], ["Si", 0.5, 0.8333, 0.155], ["Si", 0.5, 0.3333, 0.155], ["Si", 0.6667, 0.6667, 0.155], ["Si", 0.8333, 0.0, 0.155], ["Si", 0.6667, 0.1667, 0.155], ["Si", 0.8333, 0.5, 0.155], ["Si", 0.0, 0.8333, 0.155], ["Si", 0.0, 0.3333, 0.155], ["C", 1.0, 0.5, 0.1678], ["C", 0.1667, 0.8333, 0.1678], ["C", 0.0, 0.0, 0.1678], ["C", 0.1667, 0.3333, 0.1678], ["C", 0.3333, 0.6667, 0.1678], ["C", 0.3333, 0.1667, 0.1678], ["C", 0.5, 0.5, 0.1678], ["C", 0.6667, 0.8333, 0.1678], ["C", 0.5, 1.0, 0.1678], ["C", 0.6667, 0.3333, 0.1678], ["C", 0.8333, 0.6667, 0.1678], ["C", 0.8333, 0.1667, 0.1678], ["Si", 1.0, 0.5, 0.2066], ["Si", 0.1667, 0.8333, 0.2066], ["Si", 0.0, 0.0, 0.2066], ["Si", 0.1667, 0.3333, 0.2066], ["Si", 0.3333, 0.6667, 0.2066], ["Si", 0.3333, 0.1667, 0.2066], ["Si", 0.5, 0.5, 0.2066], ["Si", 0.6667, 0.8333, 0.2066], ["Si", 0.5, 1.0, 0.2066], ["Si", 0.6667, 0.3333, 0.2066], ["Si", 0.8333, 0.6667, 0.2066], ["Si", 0.8333, 0.1667, 0.2066], ["C", 0.1667, 0.6667, 0.2196], ["C", 0.3333, 0.0, 0.2196], ["C", 0.1667, 0.1667, 0.2196], ["C", 0.3333, 0.5, 0.2196], ["C", 0.5, 0.8333, 0.2196], ["C", 0.5, 0.3333, 0.2196], ["C", 0.6667, 0.6667, 0.2196], ["C", 0.8333, 0.0, 0.2196], ["C", 0.6667, 0.1667, 0.2196], ["C", 0.8333, 0.5, 0.2196], ["C", 0.0, 0.8333, 0.2196], ["C", 0.0, 0.3333, 0.2196], ["H", 0.1667, 0.6667, 0.2415], ["H", 0.3333, 0.0, 0.2415], ["H", 0.1667, 0.1667, 0.2415], ["H", 0.3333, 0.5, 0.2415], ["H", 0.5, 0.8333, 0.2415], ["H", 0.5, 0.3333, 0.2415], ["H", 0.6667, 0.6667, 0.2415], ["H", 0.8333, 0.0, 0.2415], ["H", 0.6667, 0.1667, 0.2415], ["H", 0.8333, 0.5, 0.2415], ["H", 0.0, 0.8333, 0.2415], ["H", 0.0, 0.3333, 0.2415], ["O", 0.0424, 0.7914, 0.7372], ["O", 0.6088, 0.4718, 0.7327], ["O", 0.4202, 0.0651, 0.9094], ["Sm", 0.7782, 0.6359, 0.889], ["O", 0.1664, 0.8716, 0.5972], ["O", 0.9683, 0.0886, 0.7968], ["O", 0.7932, 0.5066, 0.6384], ["O", 0.3049, 0.1576, 0.5965], ["O", 0.3561, 0.4533, 0.7337], ["O", 0.6014, 0.8863, 0.8368], ["O", 0.6474, 0.6877, 0.9173], ["O", 0.1905, 0.3439, 0.9688], ["Si", 0.5804, 0.3823, 0.7622], ["O", 0.5183, 0.0423, 0.599], ["O", 0.8138, 0.6327, 0.9687], ["O", 0.6703, 0.8372, 0.5961], ["O", 0.1453, 0.0401, 0.6406], ["O", 0.146, 0.8742, 0.9633], ["Si", 0.2715, 0.7254, 0.7042], ["O", 0.8078, 0.5053, 0.9206], ["O", 0.9218, 0.7818, 0.6871], ["Si", 0.6551, 0.3861, 0.6559], ["O", 0.844, 0.655, 0.594], ["O", 0.9663, 0.5842, 0.8207], ["O", 0.4437, 0.5791, 0.8024], ["O", 0.8512, 0.1119, 0.6601], ["O", 0.2149, 0.358, 0.7808], ["Si", 0.7566, 0.8227, 0.9338], ["Si", 0.7993, 0.2359, 0.6709], ["Si", 0.9945, 0.1631, 0.7275], ["O", 0.7444, 0.2381, 0.6373], ["O", 0.6823, 0.3512, 0.9675], ["O", 0.1456, 0.2268, 0.8786], ["O", 0.5365, 0.9867, 0.6495], ["Si", 0.1145, 0.4053, 0.6818], ["Si", 0.0614, 0.9433, 0.9456], ["O", 0.4326, 0.8279, 0.7945], ["Si", 0.248, 0.2535, 0.8519], ["O", 0.5864, 0.6842, 0.7552], ["O", 0.905, 0.0196, 0.7096], ["Si", 0.5691, 0.9607, 0.8113], ["O", 0.7173, 0.1652, 0.9205], ["O", 0.3022, 0.3411, 0.9228], ["Sm", 0.9468, 0.962, 0.6661], ["O", 0.4373, 0.5923, 0.6491], ["Si", 0.8474, 0.1476, 0.9329], ["O", 0.633, 0.508, 0.7858], ["O", 0.5095, 0.9835, 0.968], ["Si", 0.2755, 0.4693, 0.8066], ["O", 0.574, 0.4753, 0.6651], ["Si", 0.0077, 0.726, 0.7051], ["O", 0.8081, 0.9847, 0.9249], ["O", 0.2512, 0.3861, 0.8352], ["Sm", 0.6567, 0.936, 0.6923], ["Si", 0.3153, 0.8737, 0.8053], ["O", 0.158, 0.1043, 0.8336], ["Si", 0.0311, 0.7465, 0.8342], ["O", 0.9104, 0.8177, 0.9317], ["Si", 0.8171, 0.4955, 0.9523], ["O", 0.6937, 0.7961, 0.6597], ["O", 0.2264, 0.5696, 0.6896], ["Si", 0.0174, 0.503, 0.7992], ["O", 0.6515, 0.8288, 0.9644], ["O", 0.5189, 0.2423, 0.6393], ["O", 0.332, 0.2009, 0.9673], ["Si", 0.8798, 0.1668, 0.7865], ["O", 0.6848, 0.3598, 0.5937], ["O", 0.6691, 0.6869, 0.8573], ["Si", 0.5742, 0.6291, 0.6682], ["Si", 0.5724, 0.1215, 0.6294], ["O", 0.4394, 0.8342, 0.7009], ["Si", 0.279, 0.3142, 0.7547], ["O", 0.7123, 0.7763, 0.8045], ["O", 0.9786, 0.7364, 0.8649], ["O", 0.4575, 0.0284, 0.8184], ["O", 0.1717, 0.3358, 0.5977], ["O", 0.1845, 0.5543, 0.8071], ["Si", 0.5971, 0.6397, 0.7872], ["O", 0.8373, 0.1597, 0.5943], ["O", 0.492, 0.4893, 0.5968], ["Sm", 0.3858, 0.0571, 0.865], ["O", 0.9976, 0.8504, 0.8142], ["Si", 0.7079, 0.8173, 0.8374], ["O", 0.9668, 0.4888, 0.5974], ["O", 0.9646, 0.3853, 0.6671], ["O", 0.0105, 0.5633, 0.7685], ["O", 0.0125, 0.0037, 0.5948], ["O", 0.0001, 0.0095, 0.9689], ["Sm", 0.3509, 0.3624, 0.6286], ["Si", 0.5286, 0.5673, 0.7301], ["Sm", 0.9819, 0.289, 0.6242], ["O", 0.7514, 0.162, 0.702], ["O", 0.4783, 0.4847, 0.9671], ["O", 0.5159, 0.8826, 0.9207], ["O", 0.6709, 0.3027, 0.7611], ["Si", 0.5607, 0.0475, 0.9061], ["O", 0.1695, 0.7839, 0.6914], ["Si", 0.8234, 0.5051, 0.6063], ["O", 0.9651, 0.5011, 0.9658], ["Sm", 0.5072, 0.7941, 0.6245], ["O", 0.2056, 0.842, 0.7803], ["O", 0.9335, 0.5556, 0.7103], ["Sm", 0.8229, 0.356, 0.7288], ["Si", 0.9972, 0.9999, 0.8213], ["O", 0.3963, 0.2622, 0.86], ["O", 0.1343, 0.0653, 0.9221], ["O", 0.3656, 0.6968, 0.9656], ["Si", 0.4985, 0.8437, 0.9522], ["O", 0.1423, 0.1779, 0.7403], ["O", 0.8695, 0.957, 0.8435], ["Si", 0.3321, 0.3456, 0.9549], ["O", 0.4032, 0.2779, 0.7645], ["O", 0.7095, 0.0679, 0.7938], ["Si", 0.1559, 0.0109, 0.6089], ["O", 0.0492, 0.3164, 0.7107], ["O", 0.9291, 0.327, 0.7991], ["Si", 0.1232, 0.7268, 0.7554], ["O", 0.2355, 0.7013, 0.7373], ["O", 0.9002, 0.1866, 0.7527], ["O", 0.2151, 0.828, 0.8334], ["O", 0.8427, 0.1673, 0.9661], ["O", 0.5785, 0.0523, 0.8735], ["O", 0.565, 0.6541, 0.7014], ["O", 0.1695, 0.3341, 0.6586], ["Si", 0.1432, 0.2163, 0.9111], ["O", 0.3312, 0.6791, 0.5972], ["O", 0.0129, 0.2419, 0.922], ["O", 0.7082, 0.3302, 0.6813]]}, "structure_after_r2scan": {"lattice_angstrom": [[9.228, 5.328, 0.0], [-9.228, 5.328, 0.0], [0.0, 0.0, 48.737]], "sites_fractional": [["Si", 0.9981, 0.499, 0.5608], ["Si", 0.1666, 0.8336, 0.5618], ["Si", 0.998, 0.998, 0.5614], ["Si", 0.1689, 0.3334, 0.5636], ["Si", 0.3339, 0.6667, 0.5645], ["Si", 0.3305, 0.1637, 0.5603], ["Si", 0.4973, 0.4964, 0.5644], ["Si", 0.6652, 0.8325, 0.5644], ["Si", 0.5034, 0.0054, 0.5622], ["Si", 0.6669, 0.3327, 0.5597], ["Si", 0.8323, 0.6658, 0.5614], ["Si", 0.834, 0.1638, 0.5618], ["C", 0.1662, 0.6663, 0.5505], ["C", 0.3339, 0.9988, 0.5489], ["C", 0.1649, 0.1665, 0.549], ["C", 0.3335, 0.5001, 0.5503], ["C", 0.4997, 0.8352, 0.5506], ["C", 0.4981, 0.3309, 0.5494], ["C", 0.6647, 0.6647, 0.5506], ["C", 0.8322, 0.9968, 0.5495], ["C", 0.669, 0.1673, 0.5486], ["C", 0.8338, 0.5007, 0.5478], ["C", 0.999, 0.8317, 0.549], ["C", 0.002, 0.334, 0.5498], ["Si", 0.1669, 0.6667, 0.511], ["Si", 0.3336, 0.9994, 0.5104], ["Si", 0.1662, 0.1672, 0.5105], ["Si", 0.3335, 0.5002, 0.5115], ["Si", 0.5, 0.8335, 0.5115], ["Si", 0.4992, 0.333, 0.5106], ["Si", 0.6657, 0.6663, 0.5114], ["Si", 0.8328, 0.9988, 0.5108], ["Si", 0.667, 0.1663, 0.5103], ["Si", 0.8336, 0.5004, 0.5098], ["Si", 0.9994, 0.8328, 0.5104], ["Si", 0.0009, 0.3337, 0.5108], ["C", 0.1667, 0.5, 0.4978], ["C", 0.3333, 0.8333, 0.4978], ["C", 0.1667, 1.0, 0.4978], ["C", 0.3333, 0.3333, 0.4978], ["C", 0.5, 0.6667, 0.4978], ["C", 0.5, 0.1667, 0.4978], ["C", 0.6667, 0.5, 0.4978], ["C", 0.8333, 0.8333, 0.4978], ["C", 0.6667, 1.0, 0.4978], ["C", 0.8333, 0.3333, 0.4978], ["C", 0.0, 0.6667, 0.4978], ["C", 0.0, 0.1667, 0.4978], ["Si", 0.1667, 0.5, 0.459], ["Si", 0.3333, 0.8333, 0.459], ["Si", 0.1667, 1.0, 0.459], ["Si", 0.3333, 0.3333, 0.459], ["Si", 0.5, 0.6667, 0.459], ["Si", 0.5, 0.1667, 0.459], ["Si", 0.6667, 0.5, 0.459], ["Si", 0.8333, 0.8333, 0.459], ["Si", 0.6667, 1.0, 0.459], ["Si", 0.8333, 0.3333, 0.459], ["Si", 0.0, 0.6667, 0.459], ["Si", 0.0, 0.1667, 0.459], ["C", 0.1667, 0.6667, 0.446], ["C", 0.3333, 0.0, 0.446], ["C", 0.1667, 0.1667, 0.446], ["C", 0.3333, 0.5, 0.446], ["C", 0.5, 0.8333, 0.446], ["C", 0.5, 0.3333, 0.446], ["C", 0.6667, 0.6667, 0.446], ["C", 0.8333, 0.0, 0.446], ["C", 0.6667, 0.1667, 0.446], ["C", 0.8333, 0.5, 0.446], ["C", 0.0, 0.8333, 0.446], ["C", 0.0, 0.3333, 0.446], ["Si", 0.1667, 0.6667, 0.4073], ["Si", 0.3333, 0.0, 0.4073], ["Si", 0.1667, 0.1667, 0.4073], ["Si", 0.3333, 0.5, 0.4073], ["Si", 0.5, 0.8333, 0.4073], ["Si", 0.5, 0.3333, 0.4073], ["Si", 0.6667, 0.6667, 0.4073], ["Si", 0.8333, 0.0, 0.4073], ["Si", 0.6667, 0.1667, 0.4073], ["Si", 0.8333, 0.5, 0.4073], ["Si", 0.0, 0.8333, 0.4073], ["Si", 0.0, 0.3333, 0.4073], ["C", 1.0, 0.5, 0.3945], ["C", 0.1667, 0.8333, 0.3945], ["C", 0.0, 0.0, 0.3945], ["C", 0.1667, 0.3333, 0.3945], ["C", 0.3333, 0.6667, 0.3945], ["C", 0.3333, 0.1667, 0.3945], ["C", 0.5, 0.5, 0.3945], ["C", 0.6667, 0.8333, 0.3945], ["C", 0.5, 1.0, 0.3945], ["C", 0.6667, 0.3333, 0.3945], ["C", 0.8333, 0.6667, 0.3945], ["C", 0.8333, 0.1667, 0.3945], ["Si", 1.0, 0.5, 0.3556], ["Si", 0.1667, 0.8333, 0.3556], ["Si", 0.0, 0.0, 0.3556], ["Si", 0.1667, 0.3333, 0.3556], ["Si", 0.3333, 0.6667, 0.3556], ["Si", 0.3333, 0.1667, 0.3556], ["Si", 0.5, 0.5, 0.3556], ["Si", 0.6667, 0.8333, 0.3556], ["Si", 0.5, 1.0, 0.3556], ["Si", 0.6667, 0.3333, 0.3556], ["Si", 0.8333, 0.6667, 0.3556], ["Si", 0.8333, 0.1667, 0.3556], ["C", 0.1667, 0.6667, 0.3427], ["C", 0.3333, 0.0, 0.3427], ["C", 0.1667, 0.1667, 0.3427], ["C", 0.3333, 0.5, 0.3427], ["C", 0.5, 0.8333, 0.3427], ["C", 0.5, 0.3333, 0.3427], ["C", 0.6667, 0.6667, 0.3427], ["C", 0.8333, 0.0, 0.3427], ["C", 0.6667, 0.1667, 0.3427], ["C", 0.8333, 0.5, 0.3427], ["C", 0.0, 0.8333, 0.3427], ["C", 0.0, 0.3333, 0.3427], ["H", 0.1667, 0.6667, 0.3207], ["H", 0.3333, 0.0, 0.3207], ["H", 0.1667, 0.1667, 0.3207], ["H", 0.3333, 0.5, 0.3207], ["H", 0.5, 0.8333, 0.3207], ["H", 0.5, 0.3333, 0.3207], ["H", 0.6667, 0.6667, 0.3207], ["H", 0.8333, 0.0, 0.3207], ["H", 0.6667, 0.1667, 0.3207], ["H", 0.8333, 0.5, 0.3207], ["H", 0.0, 0.8333, 0.3207], ["H", 0.0, 0.3333, 0.3207], ["Si", 0.9954, 0.4998, 0.9993], ["Si", 0.1622, 0.8397, 0.9973], ["Si", 0.9993, 0.0008, 0.002], ["Si", 0.1675, 0.3346, 0.0014], ["Si", 0.3357, 0.6693, 0.9995], ["Si", 0.3341, 0.1715, 0.0004], ["Si", 0.4979, 0.4985, 0.0005], ["Si", 0.6669, 0.8316, 0.0007], ["Si", 0.5021, 0.9993, 0.0005], ["Si", 0.667, 0.3337, 0.001], ["Si", 0.8302, 0.6594, 0.0014], ["Si", 0.8346, 0.1674, 0.9986], ["C", 0.1664, 0.6705, 0.0099], ["C", 0.3332, 0.0013, 0.0111], ["C", 0.166, 0.1668, 0.0141], ["C", 0.3336, 0.5033, 0.0134], ["C", 0.5014, 0.8328, 0.0136], ["C", 0.5009, 0.3344, 0.0136], ["C", 0.6654, 0.6658, 0.0125], ["C", 0.8314, 1.0, 0.0126], ["C", 0.6676, 0.1663, 0.0124], ["C", 0.833, 0.4978, 0.0149], ["C", 0.997, 0.8314, 0.013], ["C", 0.9996, 0.3344, 0.012], ["Si", 0.1664, 0.6677, 0.0506], ["Si", 0.3329, 0.0001, 0.051], ["Si", 0.1668, 0.1667, 0.0521], ["Si", 0.3335, 0.501, 0.0518], ["Si", 0.5005, 0.8329, 0.0519], ["Si", 0.5002, 0.3335, 0.0519], ["Si", 0.6661, 0.6663, 0.0517], ["Si", 0.8324, 0.0, 0.0517], ["Si", 0.6672, 0.1667, 0.0514], ["Si", 0.8334, 0.4994, 0.0524], ["Si", 0.9999, 0.8325, 0.0517], ["Si", 0.9995, 0.3335, 0.0513], ["C", 0.1667, 0.5, 0.0645], ["C", 0.3333, 0.8333, 0.0645], ["C", 0.1667, 1.0, 0.0645], ["C", 0.3333, 0.3333, 0.0645], ["C", 0.5, 0.6667, 0.0645], ["C", 0.5, 0.1667, 0.0645], ["C", 0.6667, 0.5, 0.0645], ["C", 0.8333, 0.8333, 0.0645], ["C", 0.6667, 1.0, 0.0645], ["C", 0.8333, 0.3333, 0.0645], ["C", 0.0, 0.6667, 0.0645], ["C", 0.0, 0.1667, 0.0645], ["Si", 0.1667, 0.5, 0.1033], ["Si", 0.3333, 0.8333, 0.1033], ["Si", 0.1667, 1.0, 0.1033], ["Si", 0.3333, 0.3333, 0.1033], ["Si", 0.5, 0.6667, 0.1033], ["Si", 0.5, 0.1667, 0.1033], ["Si", 0.6667, 0.5, 0.1033], ["Si", 0.8333, 0.8333, 0.1033], ["Si", 0.6667, 1.0, 0.1033], ["Si", 0.8333, 0.3333, 0.1033], ["Si", 0.0, 0.6667, 0.1033], ["Si", 0.0, 0.1667, 0.1033], ["C", 0.1667, 0.6667, 0.1163], ["C", 0.3333, 0.0, 0.1163], ["C", 0.1667, 0.1667, 0.1163], ["C", 0.3333, 0.5, 0.1163], ["C", 0.5, 0.8333, 0.1163], ["C", 0.5, 0.3333, 0.1163], ["C", 0.6667, 0.6667, 0.1163], ["C", 0.8333, 0.0, 0.1163], ["C", 0.6667, 0.1667, 0.1163], ["C", 0.8333, 0.5, 0.1163], ["C", 0.0, 0.8333, 0.1163], ["C", 0.0, 0.3333, 0.1163], ["Si", 0.1667, 0.6667, 0.155], ["Si", 0.3333, 0.0, 0.155], ["Si", 0.1667, 0.1667, 0.155], ["Si", 0.3333, 0.5, 0.155], ["Si", 0.5, 0.8333, 0.155], ["Si", 0.5, 0.3333, 0.155], ["Si", 0.6667, 0.6667, 0.155], ["Si", 0.8333, 0.0, 0.155], ["Si", 0.6667, 0.1667, 0.155], ["Si", 0.8333, 0.5, 0.155], ["Si", 0.0, 0.8333, 0.155], ["Si", 0.0, 0.3333, 0.155], ["C", 1.0, 0.5, 0.1678], ["C", 0.1667, 0.8333, 0.1678], ["C", 0.0, 0.0, 0.1678], ["C", 0.1667, 0.3333, 0.1678], ["C", 0.3333, 0.6667, 0.1678], ["C", 0.3333, 0.1667, 0.1678], ["C", 0.5, 0.5, 0.1678], ["C", 0.6667, 0.8333, 0.1678], ["C", 0.5, 1.0, 0.1678], ["C", 0.6667, 0.3333, 0.1678], ["C", 0.8333, 0.6667, 0.1678], ["C", 0.8333, 0.1667, 0.1678], ["Si", 1.0, 0.5, 0.2066], ["Si", 0.1667, 0.8333, 0.2066], ["Si", 0.0, 0.0, 0.2066], ["Si", 0.1667, 0.3333, 0.2066], ["Si", 0.3333, 0.6667, 0.2066], ["Si", 0.3333, 0.1667, 0.2066], ["Si", 0.5, 0.5, 0.2066], ["Si", 0.6667, 0.8333, 0.2066], ["Si", 0.5, 1.0, 0.2066], ["Si", 0.6667, 0.3333, 0.2066], ["Si", 0.8333, 0.6667, 0.2066], ["Si", 0.8333, 0.1667, 0.2066], ["C", 0.1667, 0.6667, 0.2196], ["C", 0.3333, 0.0, 0.2196], ["C", 0.1667, 0.1667, 0.2196], ["C", 0.3333, 0.5, 0.2196], ["C", 0.5, 0.8333, 0.2196], ["C", 0.5, 0.3333, 0.2196], ["C", 0.6667, 0.6667, 0.2196], ["C", 0.8333, 0.0, 0.2196], ["C", 0.6667, 0.1667, 0.2196], ["C", 0.8333, 0.5, 0.2196], ["C", 0.0, 0.8333, 0.2196], ["C", 0.0, 0.3333, 0.2196], ["H", 0.1667, 0.6667, 0.2415], ["H", 0.3333, 0.0, 0.2415], ["H", 0.1667, 0.1667, 0.2415], ["H", 0.3333, 0.5, 0.2415], ["H", 0.5, 0.8333, 0.2415], ["H", 0.5, 0.3333, 0.2415], ["H", 0.6667, 0.6667, 0.2415], ["H", 0.8333, 0.0, 0.2415], ["H", 0.6667, 0.1667, 0.2415], ["H", 0.8333, 0.5, 0.2415], ["H", 0.0, 0.8333, 0.2415], ["H", 0.0, 0.3333, 0.2415], ["O", 0.0574, 0.7459, 0.7327], ["O", 0.6205, 0.4035, 0.7361], ["O", 0.4201, 0.0407, 0.9069], ["Sm", 0.7902, 0.6209, 0.8892], ["O", 0.1671, 0.8556, 0.5956], ["O", 0.9677, 0.0375, 0.8022], ["O", 0.808, 0.4619, 0.6386], ["O", 0.3051, 0.1422, 0.5944], ["O", 0.366, 0.3774, 0.7321], ["O", 0.5964, 0.8299, 0.8377], ["O", 0.6507, 0.6805, 0.9164], ["O", 0.1905, 0.3398, 0.9684], ["Si", 0.5824, 0.3145, 0.7668], ["O", 0.5153, 0.0392, 0.5954], ["O", 0.8146, 0.628, 0.9685], ["O", 0.6629, 0.8321, 0.5972], ["O", 0.1655, 0.0267, 0.6392], ["O", 0.1465, 0.8667, 0.9636], ["Si", 0.2679, 0.6612, 0.6984], ["O", 0.811, 0.4881, 0.9214], ["O", 0.9473, 0.7624, 0.6823], ["Si", 0.6579, 0.3376, 0.6544], ["O", 0.838, 0.6457, 0.5956], ["O", 0.9629, 0.5304, 0.8156], ["O", 0.4375, 0.514, 0.8033], ["O", 0.7696, 0.0114, 0.6633], ["O", 0.2154, 0.3013, 0.778], ["Si", 0.7581, 0.8132, 0.9336], ["Si", 0.7533, 0.1528, 0.673], ["Si", 0.001, 0.102, 0.7292], ["O", 0.7167, 0.1849, 0.6391], ["O", 0.6813, 0.3463, 0.9678], ["O", 0.1457, 0.2057, 0.8789], ["O", 0.4732, 0.9427, 0.6452], ["Si", 0.0855, 0.3269, 0.6837], ["Si", 0.0616, 0.9343, 0.9461], ["O", 0.4399, 0.77, 0.7934], ["Si", 0.2369, 0.2071, 0.8522], ["O", 0.5845, 0.612, 0.7564], ["O", 0.9175, 0.974, 0.7079], ["Si", 0.5681, 0.9041, 0.8117], ["O", 0.7187, 0.1514, 0.9183], ["O", 0.3023, 0.3333, 0.9227], ["Sm", 0.9449, 0.9353, 0.6609], ["O", 0.4261, 0.5348, 0.6532], ["Si", 0.8485, 0.139, 0.9325], ["O", 0.6304, 0.4438, 0.7892], ["O", 0.5119, 0.9784, 0.9674], ["Si", 0.2668, 0.4097, 0.8041], ["O", 0.5893, 0.4368, 0.6643], ["Si", 0.0155, 0.6878, 0.7001], ["O", 0.8123, 0.9762, 0.9253], ["O", 0.221, 0.3174, 0.8318], ["Sm", 0.6635, 0.8665, 0.702], ["Si", 0.3166, 0.8109, 0.8025], ["O", 0.1445, 0.0391, 0.8398], ["Si", 0.0313, 0.6881, 0.831], ["O", 0.9135, 0.8094, 0.931], ["Si", 0.8185, 0.4884, 0.9533], ["O", 0.6883, 0.741, 0.6617], ["O", 0.1952, 0.4957, 0.6867], ["Si", 0.0169, 0.4501, 0.7945], ["O", 0.6515, 0.8214, 0.9644], ["O", 0.5111, 0.2175, 0.6364], ["O", 0.3326, 0.1974, 0.9672], ["Si", 0.8804, 0.1072, 0.7875], ["O", 0.6866, 0.3536, 0.5932], ["O", 0.6417, 0.6113, 0.8563], ["Si", 0.572, 0.5763, 0.6697], ["Si", 0.5445, 0.0842, 0.6273], ["O", 0.4343, 0.7505, 0.6904], ["Si", 0.2837, 0.2468, 0.7545], ["O", 0.7052, 0.7168, 0.805], ["O", 0.9838, 0.6818, 0.8618], ["O", 0.4529, 0.9682, 0.8162], ["O", 0.1665, 0.3257, 0.5976], ["O", 0.185, 0.5035, 0.8021], ["Si", 0.5922, 0.5735, 0.7889], ["O", 0.8399, 0.161, 0.5945], ["O", 0.4857, 0.4761, 0.5973], ["Sm", 0.3724, 0.0104, 0.8623], ["O", 0.0017, 0.8007, 0.8126], ["Si", 0.6921, 0.7492, 0.838], ["O", 0.9716, 0.4914, 0.5959], ["O", 0.9262, 0.2956, 0.6724], ["O", 0.0147, 0.5108, 0.7633], ["O", 0.0159, 0.9921, 0.5952], ["O", 0.9971, 0.9998, 0.9687], ["Sm", 0.3428, 0.3201, 0.6291], ["Si", 0.5373, 0.4959, 0.7313], ["Sm", 0.9807, 0.3091, 0.6234], ["O", 0.7202, 0.0977, 0.706], ["O", 0.4779, 0.4815, 0.9668], ["O", 0.5201, 0.8686, 0.9207], ["O", 0.6762, 0.2395, 0.7656], ["Si", 0.5635, 0.0276, 0.9043], ["O", 0.1727, 0.7278, 0.6864], ["Si", 0.8237, 0.4959, 0.6062], ["O", 0.9669, 0.4966, 0.9663], ["Sm", 0.4983, 0.7577, 0.6298], ["O", 0.2148, 0.7847, 0.7764], ["O", 0.9181, 0.5168, 0.7042], ["Sm", 0.8054, 0.318, 0.7264], ["Si", 0.9904, 0.9373, 0.8247], ["O", 0.391, 0.2248, 0.8576], ["O", 0.137, 0.0561, 0.9227], ["O", 0.3643, 0.6927, 0.9657], ["Si", 0.5001, 0.8368, 0.9524], ["O", 0.1486, 0.1095, 0.7403], ["O", 0.8576, 0.8759, 0.8465], ["Si", 0.3324, 0.3415, 0.9549], ["O", 0.4048, 0.2127, 0.7671], ["O", 0.7109, 0.0123, 0.7952], ["Si", 0.1616, 0.9951, 0.6075], ["O", 0.0496, 0.259, 0.7146], ["O", 0.9327, 0.2748, 0.7954], ["Si", 0.1334, 0.6758, 0.7506], ["O", 0.2472, 0.6529, 0.7322], ["O", 0.8963, 0.0963, 0.7544], ["O", 0.2124, 0.7619, 0.8297], ["O", 0.8423, 0.1636, 0.9654], ["O", 0.58, 0.0207, 0.8717], ["O", 0.5761, 0.5903, 0.7038], ["O", 0.1285, 0.254, 0.659], ["Si", 0.1448, 0.2055, 0.9114], ["O", 0.3306, 0.6674, 0.5974], ["O", 0.0139, 0.2327, 0.9213], ["O", 0.6786, 0.2642, 0.6819]]}, "definitions": "The barrier for holes is the channel's valence edge less the insulator's, and that for electrons is the insulator's conduction edge less the channel's. By our own rule, the glass's valence edge passes over one filled level for every 20 anions, which in oxides usually puts it 0.2 to 0.7 eV under the highest, and with nitrogen can put it further. Its conduction edge passes over up to as many empty levels that are spread over fewer than ten atoms.", "run_times": ["r²SCAN and HSE06 on the channel's crystal in our DFT code (8 atoms): 8 s on 16 vCPUs (Intel Xeon).", "melt, quench and vibrations of the glass with PET-MAD, 6 runs (116 atoms): 2,537 to 2,732 s each on 4 vCPUs (AMD EPYC).", "r²SCAN relaxation of the glass in our DFT code, 6 runs (116 atoms): 136 to 487 s each on 16 vCPUs (AMD EPYC, Intel Xeon).", "levels of the glass in our DFT code, once with HSE06 and twice with dielectric-dependent PBE0, 6 runs (116 atoms): 236 to 790 s each on 16 vCPUs (AMD EPYC, Intel Xeon).", "melt and quench of the insulator on the channel with PET-MAD, 10 runs (296 atoms): 778 to 2,028 s each on 16 vCPUs (AMD EPYC, Intel Xeon).", "r²SCAN relaxation of the stack in our DFT code, 10 runs (392 atoms): 199 to 335 s each on 16 vCPUs (AMD EPYC, Intel Xeon)."]}